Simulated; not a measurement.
{"formula": "RuSi", "space_group": "Pm-3m", "property": "Seebeck coefficient against doping and temperature", "of": {"carriers": "electrons"}, "method": {"name": "Boltzmann equation at a constant relaxation time, on HSE06's bands with spin–orbit coupling, as our own script fitted them to its levels and r²SCAN's", "program": "The DFT code and BoltzTraP2 26.3.1", "known_error": "In our tests on five undoped semimetals at 300 K, it had the wrong sign in two, and missed the measured coefficients by 8 to 79 μV/K, while it gave another, Fe₂VAl, a false gap of about 1 eV. In later tests with the DFT code on ScAs and WSi₂, whose bands overlap by over 1 eV, it had the right signs, and missed their small coefficients by up to 7 μV/K. Our only test on a doped crystal whose bands overlap by over 0.1 eV in r²SCAN was Cu₃SbSe₄, which is really a semiconductor, and there it missed measured coefficients by up to 370 μV/K."}, "notes": ["Each mass is that of one parabolic band with as many electrons and the same conductivity or Seebeck coefficient. Those are of the electrons alone, and count the undoped crystal's own among them.", "While one sign of carrier conducts, the coefficient depends on how the relaxation time changes with energy, and not on its length. The second set of values has scattering in proportion to the density of states, which in doped crystals missed measurements by more, nearly always falling short, and sometimes had the wrong sign. Among undoped semimetals it had the measured sign in CoSi, NbP, NbAs, TaAs and ScAs, but on r²SCAN's bands not in Fe₂VAl.", "Doping only moves the Fermi level in the static crystal's bands, which is crude at 10²¹ per cm³. Phonon drag and polarons are left out, and whether the crystal can be so doped or so heated isn't calculated.", "The remaining notes are on the crystal's structure and ground state.", "A real form can lie above another if it is made at high pressure or temperature. DFT can also misrank two forms, as r²SCAN puts rutile above anatase, and hcp Co above bcc."], "caution": "Some of these results are doubtful; see the notes after them.", "values": {"net_doping_per_cm3": [1e+18, 1e+19, 1e+20, 1e+21], "seebeck_coefficient_microvolt_per_K": {"300 K": [-9, -9, -9, -3], "600 K": [-13, -13, -13, -6], "900 K": [-14, -14, -14, -8]}, "seebeck_coefficient_with_scattering_by_density_of_states_microvolt_per_K": {"300 K": [-2, -2, -2, -3], "600 K": [-5, -5, -4, -5], "900 K": [-10, -10, -10, -7]}, "conductivity_over_relaxation_time_1e18_per_ohm_m_s": {"300 K": [740, 750, 760, 810], "600 K": [730, 740, 740, 800], "900 K": [730, 730, 730, 780]}, "undoped_seebeck_coefficient_microvolt_per_K": {"300 K": -9, "600 K": -14, "900 K": -14}, "undoped_seebeck_coefficient_with_scattering_by_density_of_states_microvolt_per_K": {"300 K": -2, "600 K": -5, "900 K": -10}, "undoped_conductivity_over_relaxation_time_1e18_per_ohm_m_s": {"300 K": 740, "600 K": 730, "900 K": 730}, "undoped_carriers_of_each_sign_per_cm3": {"300 K": 1.7e+21, "600 K": 1.8e+21, "900 K": 1.8e+21}, "fermi_level_above_the_conduction_band_bottom_eV": {"300 K": [0.75, 0.75, 0.76, 0.86], "600 K": [0.75, 0.75, 0.76, 0.86], "900 K": [0.75, 0.75, 0.76, 0.86]}, "conductivity_mass_in_electron_masses": {"300 K": [0.091, 0.091, 0.093, 0.11], "600 K": [0.094, 0.095, 0.096, 0.11], "900 K": [0.099, 0.099, 0.1, 0.12]}, "seebeck_mass_in_electron_masses": {"300 K": [0.7, 0.7, 0.68, 0.34], "600 K": [0.65, 0.64, 0.63, 0.4], "900 K": [0.59, 0.59, 0.58, 0.42]}, "highest_power_factor_over_relaxation_time_1e10_W_per_m_K2_s": {"300 K": 6.0, "600 K": 13, "900 K": 14}, "doping_at_that_power_factor_per_cm3": {"300 K": 1e+17, "600 K": 1e+17, "900 K": 1e+17}, "seebeck_coefficient_at_that_power_factor_microvolt_per_K": {"300 K": -9, "600 K": -14, "900 K": -14}, "overlap_of_these_bands_eV": 1.79}, "structure": {"cell": {"a": 2.913}, "sites": [["Ru", "1a", 0, 0, 0], ["Si", "1b", 0.5, 0.5, 0.5]], "relaxed_in": "r²SCAN", "starting_structure": "a calculated one from the Materials Project"}, "ground_state": {"method": "r²SCAN", "program": "dft", "energy_above_hull_meV_per_atom": 10, "magnetic_order": "none"}, "notes_on_the_results": {"notes": ["The bands are r²SCAN's, corrected by a fit to HSE06's own levels at 68 k-points. Near the edges the fit misses a point that is left out of it by about 7 meV, on average.", "The bands have an overlap of 1.79 eV, against an overlap of 1.33 eV in r²SCAN with spin–orbit coupling. A narrow gap or an overlap can change much with the method, and these results with it.", "Within 0.3 eV of their bottom, the conduction bands have minima at a point near k = (0.38, 0.37, 0.37) (8 valleys). Here k is in the reciprocal axes of the conventional cell. Valleys with a barrier of under 15 meV between them count as one.", "BoltzTraP2 interpolated the bands from 779 k-points that symmetry leaves distinct, and misses further points in and around the overlap by about 11 meV.", "If the real crystal has a gap, even HSE06 may leave it too narrow or closed, since the structure was relaxed without one, which can move the bonds that set it.", "The undoped crystal's own electrons and holes change the coefficient by 10 μV/K or more up to 10²¹ per cm³ at 300 K, up to 10²¹ at 600 K and up to 10²¹ at 900 K, and the second set's often at heavier doping and lower temperature too. Those values hang on the overlap, and on giving electrons and holes the same relaxation time.", "The undoped values hang on the overlap, and the coefficient above all on the assumption that electrons and holes have the same relaxation time.", "The highest power factor is sought among the dopings of 10¹⁷ to 10²¹ per cm³ that give the coefficient the carriers' own sign, and leave the Fermi level within 0.5 eV of the overlap. At 300, 600 and 900 K it is still rising at one of those limits. At 300, 600 and 900 K its coefficient is under 100 μV/K in size, so the carriers' own conduction of heat would leave a poor thermoelectric.", "The remaining notes are on the crystal's structure and ground state.", "The crystal lies 10 meV per atom above another structure of this formula, one from the Materials Project in space group P2_13."]}, "run_times": {"this_property": ["r²SCAN+SOC single point with band energies, 8 runs (2 atoms, 2,048 k-points): from 6 s (bands at 13 k-points) to 17 s (bands at 70 k-points) on 4 vCPUs, summing to 82 s.", "Gaussian-process model of a hybrid's correction to the bands, 3 runs: 2 s each on 4 vCPUs (AMD EPYC), summing to 6 s.", "HSE06+SOC single point with band energies, 2 runs (2 atoms, 7×7×7 k-mesh, light settings): 88 s (bands at 20 k-points) and 2.4 min (bands at 28 k-points) on 16 vCPUs (AMD EPYC).", "BoltzTraP2, band interpolation and Boltzmann transport (2 atoms, 5 bands, 779 irreducible k-points): 82 s on 4 vCPUs (AMD EPYC).", "BoltzTraP2, band interpolation and search for valleys (2 atoms, 5 bands, 779 irreducible k-points): 75 s on 4 vCPUs (AMD EPYC).", "Together these used 78 vCPU-minutes."]}}